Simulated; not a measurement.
{"material": "amorphous SiO₂/largely crystalline HfO₂ with an oxide layer of 50% Ba and 50% Ca", "family": "dipole layers between amorphous silica and largely crystalline hafnia", "design": {"dopant": "Ca", "codopant": "Ba", "share": 50}, "added_cations_1e14_per_cm2": {"Ba": 3.63, "Ca": 3.63}, "method": "Learned potentials made this structure. NEP89 quenched the two films, and PET-MAD relaxed them, and then, with every mass set to 25 u, melted the middle of the stack at 5000 K, held it at 3200 K for 4.5 ps, cooled it to 1400 K in 9 ps and then to 100 K, and relaxed it. r²SCAN at 500 eV (PAW, Γ point, dipole correction) then relaxed it for up to 12 steps, towards 0.12 eV/Å. Atoms tagged 0 stayed where the potentials put them, and those tagged 2 moved as one body. The undoped stacks' and crystalline oxides' values were calculated beforehand in the DFT code, with the same PAW files. A threshold shift is the vacuum step of a blank, which is the same stack with a layer of HfO₂, less this stack's.", "check_against_measurements": "This method missed its check: for six elements, differences between mean shifts were 0.32 V off, where 0.25 was allowed and predicting no change gives 0.44. That supports a large change's direction, and not its size. The other quantities are unchecked. No measured shift was compared for Ba. No measured shift was compared for Ca.", "limits": "There is no silicon channel, gate metal or fixed charge, and the layer was put at the interface by hand. The potentials have no explicit long-range electrostatics. PET-MAD's energies favour large dipoles more than r²SCAN's do, so it probably exaggerates differences between layers. The slab's free faces can set its gap. The melt's height is fixed by an assumed volume for each oxide, which the added thickness mostly repeats.", "note": "This is one small glass. Its step scatters from glass to glass by 0.6 to 1.2 V, depending on the layer, so only the mean of many is a prediction. A state's shares are as the DFT code divides it among the atoms, and another division would give other shares.", "zero_of_the_shifts": "The blank only adds HfO₂ to HfO₂, which should shift nothing, yet its vacuum step lies 0.26 ± 0.05 V from that of the stack with no layer, for an unknown cause. So the zero of these shifts is unsure by about that much, and those from the blank were mostly more negative than the measured ones.", "threshold_shift_of_all_cells_V": {"mean": -1.093, "standard_error": 0.077, "cells": 128, "mean_from_the_stack_with_no_layer": -0.828}, "r2SCAN": {"vacuum_step_hafnia_less_silica_eV": -0.42, "slab_gap_eV": 4.371, "highest_filled_state_shares": {"O": 0.95, "Si": 0.02, "Hf": 0.01, "Ca": 0.01, "Ba": 0.01}, "lowest_empty_state_shares": {"O": 0.39, "Si": 0.0, "Hf": 0.61, "Ca": 0.0, "Ba": 0.0}, "threshold_shift_V": -0.127, "largest_force_left_eV_per_angstrom": 0.072, "dopants": {"Ba": {"effective_coordination_number": 5.72, "oxygen_bond_angstrom": 2.743, "share_of_its_oxygens_on_Si": 0.84, "share_of_its_oxygens_on_Hf": 0.32}, "Ca": {"effective_coordination_number": 5.23, "oxygen_bond_angstrom": 2.329, "share_of_its_oxygens_on_Si": 0.43, "share_of_its_oxygens_on_Hf": 0.71}}, "Si_O_Si_bridges": 40, "oxygens_on_one_Si": 16, "O_O_bonds": 0}, "structure_from_the_learned_potentials": {"cell_angstrom": [10.5, 10.5, 29.0], "elements": "O O Si Si O O O O O Si O O O Si Si Si O O Si O Si O O Si O Si O Si O O O O O O O Si Si O Si O Si Si Si O O O Si Si O Si O O O O Si O O Si O O O O O O Si O O O O O Si O Hf O O O O Hf Hf Hf O O O O O Hf O Hf O Hf O O O O Hf Hf O O Hf O O O Hf Hf Hf O O O O Hf O O Hf O O Hf Hf O O O O O O O O Hf O Hf O O O O Hf O O O Hf Hf O Hf O O Hf O Ca Ba Ca Ba O O O O O Ba O Ca O O Ba Ca", "tags": "0101110001010011111010110011101101100000001000010100000110111011010100112212122211112121211122221212111212221122211211221221111211121221222112121111111111111111", "positions_angstrom": [[4.548, 9.423, 6.13], [9.828, 3.457, 9.22], [1.286, 8.733, 8.74], [0.548, 2.446, 9.642], [1.033, 5.113, 18.118], [4.005, 2.412, 10.794], [8.358, 1.677, 8.301], [8.595, 7.397, 7.594], [8.01, 4.345, 7.406], [4.906, 5.458, 9.807], [7.079, 8.586, 5.641], [0.043, 1.326, 10.726], [4.397, 6.359, 8.518], [4.321, 5.8, 7.021], [7.363, 8.647, 15.576], [9.571, 2.095, 16.046], [7.18, 10.049, 11.255], [7.962, 7.514, 11.882], [7.715, 6.048, 11.15], [0.946, 1.65, 8.283], [9.35, 7.324, 9.016], [2.76, 8.645, 8.052], [5.932, 1.436, 9.536], [0.846, 4.678, 16.477], [8.089, 6.135, 5.415], [7.242, 4.876, 6.061], [9.698, 9.631, 11.942], [4.728, 2.562, 9.353], [0.192, 1.06, 15.6], [6.336, 0.711, 5.159], [7.479, 10.106, 16.318], [3.678, 5.054, 10.787], [6.229, 2.314, 7.198], [5.928, 8.89, 14.748], [2.582, 3.554, 12.782], [0.662, 1.818, 6.672], [0.393, 9.435, 6.065], [3.767, 2.085, 8.133], [6.037, 2.273, 5.601], [2.039, 2.406, 6.096], [8.977, 3.139, 7.87], [6.831, 1.205, 8.199], [0.578, 10.371, 11.388], [0.237, 0.528, 5.766], [6.647, 10.227, 7.578], [4.456, 2.57, 5.46], [3.451, 2.866, 6.715], [8.346, 8.98, 11.236], [1.895, 8.942, 5.623], [2.927, 3.662, 11.282], [9.952, 2.892, 6.587], [6.951, 3.549, 5.089], [3.434, 4.455, 6.997], [9.718, 8.455, 5.472], [8.378, 7.651, 6.007], [5.387, 4.014, 9.173], [1.709, 3.384, 10.219], [3.227, 8.516, 6.478], [8.891, 8.701, 9.726], [7.953, 4.828, 12.142], [8.471, 2.382, 14.87], [3.613, 6.975, 6.151], [6.946, 7.242, 16.433], [4.125, 9.921, 13.137], [6.135, 9.835, 6.08], [8.76, 6.081, 9.868], [0.512, 7.299, 8.916], [1.412, 0.118, 12.691], [0.296, 9.447, 7.678], [5.799, 5.492, 6.455], [5.3, 10.31, 14.119], [1.334, 9.543, 10.158], [1.429, 0.121, 22.381], [5.264, 8.875, 21.902], [8.686, 8.839, 18.307], [0.06, 0.124, 23.854], [3.904, 7.034, 19.86], [9.266, 1.87, 23.482], [1.428, 7.121, 22.38], [9.266, 8.869, 23.484], [8.929, 5.654, 18.117], [4.79, 0.48, 15.543], [6.022, 8.984, 18.165], [0.838, 8.954, 18.145], [5.309, 7.124, 23.86], [7.712, 7.127, 18.588], [8.121, 0.12, 23.91], [2.456, 3.456, 18.552], [2.541, 1.871, 22.098], [10.229, 5.422, 19.752], [3.577, 9.425, 18.665], [3.971, 7.438, 16.422], [0.061, 7.124, 23.855], [8.12, 3.621, 23.908], [4.013, 8.869, 23.485], [6.677, 7.121, 22.386], [3.861, 3.624, 20.065], [0.014, 5.376, 21.897], [1.958, 0.144, 18.233], [7.789, 1.871, 22.098], [6.276, 5.572, 18.309], [9.039, 0.29, 19.806], [5.214, 5.798, 16.647], [1.428, 3.621, 22.381], [5.012, 8.704, 19.89], [8.12, 7.12, 23.911], [5.309, 0.123, 23.859], [7.79, 5.372, 22.097], [3.509, 1.629, 18.565], [5.172, 1.996, 19.757], [7.791, 8.87, 22.098], [5.309, 3.623, 23.86], [4.013, 5.37, 23.486], [0.628, 5.975, 15.596], [1.213, 3.637, 20.243], [4.014, 1.87, 23.487], [7.592, 0.112, 18.312], [9.068, 7.121, 20.145], [0.014, 8.875, 21.898], [5.263, 5.376, 21.903], [6.428, 7.19, 20.253], [0.06, 3.622, 23.853], [2.868, 3.622, 23.908], [3.838, 5.061, 17.983], [0.973, 1.943, 18.265], [10.225, 1.942, 19.836], [6.372, 3.622, 20.209], [6.678, 0.12, 22.387], [6.157, 0.13, 20.182], [9.186, 3.611, 19.858], [1.059, 7.104, 20.193], [2.869, 0.12, 23.909], [4.945, 5.312, 19.838], [0.014, 1.876, 21.896], [2.542, 8.871, 22.094], [1.156, 0.091, 20.226], [9.265, 5.371, 23.483], [6.677, 3.621, 22.386], [5.262, 1.876, 21.902], [4.402, 9.326, 16.73], [2.568, 10.042, 16.398], [2.868, 7.12, 23.908], [10.203, 8.847, 19.784], [2.541, 5.371, 22.096], [2.303, 7.117, 18.23], [2.469, 1.754, 14.477], [7.716, 3.717, 18.23], [8.573, 5.541, 14.698], [6.165, 6.131, 10.539], [6.21, 0.981, 13.477], [6.067, 4.351, 15.713], [8.815, 1.703, 17.491], [6.297, 1.778, 18.097], [0.517, 9.061, 14.832], [10.026, 3.686, 16.334], [5.053, 0.109, 11.325], [2.143, 3.688, 16.426], [8.639, 8.233, 14.744], [8.249, 1.98, 12.334], [6.424, 2.06, 15.664]]}, "structure_after_r2SCAN": {"cell_angstrom": [10.5, 10.5, 29.0], "elements": "O O Si Si O O O O O Si O O O Si Si Si O O Si O Si O O Si O Si O Si O O O O O O O Si Si O Si O Si Si Si O O O Si Si O Si O O O O Si O O Si O O O O O O Si O O O O O Si O Hf O O O O Hf Hf Hf O O O O O Hf O Hf O Hf O O O O Hf Hf O O Hf O O O Hf Hf Hf O O O O Hf O O Hf O O Hf Hf O O O O O O O O Hf O Hf O O O O Hf O O O Hf Hf O Hf O O Hf O Ca Ba Ca Ba O O O O O Ba O Ca O O Ba Ca", "tags": "0101110001010011111010110011101101100000001000010100000110111011010100112212122211112121211122221212111212221122211211221221111211121221222112121111111111111111", "positions_angstrom": [[4.548, 9.423, 6.13], [9.82, 3.454, 9.225], [1.286, 8.733, 8.74], [0.585, 2.486, 9.622], [1.165, 5.571, 18.147], [3.987, 2.489, 10.795], [8.358, 1.677, 8.301], [8.595, 7.397, 7.594], [8.01, 4.345, 7.406], [4.937, 5.485, 9.805], [7.079, 8.586, 5.641], [0.177, 1.398, 10.759], [4.397, 6.359, 8.518], [4.321, 5.8, 7.021], [7.525, 9.036, 15.589], [9.697, 2.589, 15.984], [7.2, 10.115, 11.266], [7.986, 7.587, 11.888], [7.734, 6.124, 11.153], [0.946, 1.65, 8.283], [9.352, 7.354, 9.021], [2.76, 8.645, 8.052], [5.913, 1.451, 9.525], [1.019, 5.143, 16.501], [8.089, 6.135, 5.415], [7.242, 4.876, 6.061], [9.732, 9.71, 11.902], [4.72, 2.586, 9.353], [0.265, 1.502, 15.534], [6.336, 0.711, 5.159], [7.719, 10.486, 16.322], [3.706, 5.124, 10.788], [6.229, 2.314, 7.198], [6.073, 9.318, 14.808], [2.416, 3.685, 12.681], [0.662, 1.818, 6.672], [0.393, 9.435, 6.065], [3.767, 2.085, 8.133], [6.037, 2.273, 5.601], [2.039, 2.406, 6.096], [8.977, 3.139, 7.87], [6.831, 1.205, 8.199], [0.642, 10.402, 11.405], [0.237, 0.528, 5.766], [6.647, 10.227, 7.578], [4.456, 2.57, 5.46], [3.451, 2.866, 6.715], [8.373, 9.058, 11.239], [1.895, 8.942, 5.623], [2.895, 3.754, 11.216], [9.952, 2.892, 6.587], [6.951, 3.549, 5.089], [3.434, 4.455, 6.997], [9.718, 8.455, 5.472], [8.378, 7.651, 6.007], [5.399, 4.031, 9.175], [1.751, 3.489, 10.07], [3.227, 8.516, 6.478], [8.885, 8.73, 9.72], [7.973, 4.922, 12.158], [8.619, 2.946, 14.803], [3.613, 6.975, 6.151], [7.096, 7.681, 16.495], [4.214, 10.423, 13.343], [6.135, 9.835, 6.08], [8.777, 6.114, 9.878], [0.512, 7.299, 8.916], [1.494, 0.117, 12.702], [0.296, 9.447, 7.678], [5.799, 5.492, 6.455], [5.478, 10.764, 14.234], [1.344, 9.56, 10.144], [1.515, 0.606, 22.45], [5.35, 9.36, 21.971], [8.814, 9.303, 18.398], [0.147, 0.61, 23.923], [4.05, 7.516, 19.922], [9.352, 2.356, 23.551], [1.514, 7.606, 22.449], [9.352, 9.355, 23.553], [9.07, 6.11, 18.174], [5.026, 0.957, 15.662], [6.16, 9.488, 18.199], [0.961, 9.423, 18.198], [5.395, 7.609, 23.929], [7.852, 7.582, 18.651], [8.207, 0.606, 23.979], [2.59, 3.924, 18.59], [2.627, 2.356, 22.167], [10.36, 5.88, 19.799], [3.7, 9.883, 18.742], [4.121, 7.918, 16.493], [0.148, 7.609, 23.924], [8.207, 4.107, 23.978], [4.099, 9.355, 23.554], [6.764, 7.606, 22.455], [3.979, 4.106, 20.106], [0.1, 5.862, 21.966], [2.096, 0.613, 18.31], [7.875, 2.357, 22.167], [6.411, 6.043, 18.366], [9.165, 0.821, 19.776], [5.362, 6.273, 16.7], [1.515, 4.106, 22.45], [5.169, 9.192, 19.95], [8.206, 7.606, 23.98], [5.395, 0.608, 23.928], [7.876, 5.857, 22.166], [3.63, 2.088, 18.648], [5.301, 2.467, 19.82], [7.878, 9.356, 22.167], [5.396, 4.108, 23.929], [4.099, 5.856, 23.555], [0.807, 6.45, 15.625], [1.34, 4.12, 20.296], [4.1, 2.355, 23.556], [7.746, 0.597, 18.279], [9.194, 7.574, 20.205], [0.1, 9.361, 21.967], [5.349, 5.861, 21.972], [6.562, 7.682, 20.312], [0.147, 4.108, 23.922], [2.954, 4.107, 23.978], [3.974, 5.542, 18.03], [1.086, 2.404, 18.298], [10.386, 2.425, 19.913], [6.488, 4.1, 20.272], [6.764, 0.605, 22.456], [6.257, 0.606, 20.266], [9.319, 4.072, 19.892], [1.178, 7.587, 20.248], [2.955, 0.606, 23.978], [5.067, 5.787, 19.894], [0.1, 2.361, 21.965], [2.628, 9.357, 22.163], [1.266, 0.574, 20.289], [9.351, 5.856, 23.552], [6.763, 4.107, 22.455], [5.348, 2.362, 21.971], [4.545, 9.797, 16.812], [2.712, 10.535, 16.47], [2.954, 7.606, 23.977], [10.326, 9.309, 19.841], [2.627, 5.857, 22.165], [2.457, 7.592, 18.323], [2.554, 1.997, 14.491], [7.834, 4.183, 18.29], [8.697, 5.883, 14.654], [6.191, 6.177, 10.522], [6.413, 1.343, 13.503], [6.23, 4.838, 15.759], [8.847, 2.208, 17.363], [6.41, 2.243, 18.154], [0.674, 9.296, 15.019], [10.205, 4.154, 16.316], [5.135, 0.254, 11.439], [2.315, 4.15, 16.457], [8.756, 8.573, 14.711], [8.462, 2.266, 12.356], [6.609, 2.577, 15.688]]}, "run_times": ["melt and quench of 2 cells with the learned potential PET-MAD, 64 runs (160 atoms): 1,966 to 6,242 s each on 4 vCPUs (AMD EPYC, Intel Xeon).", "r²SCAN relaxation, 128 runs (160 atoms): 118 to 1,112 s each on 16 vCPUs (AMD EPYC, Intel Xeon).", "HSE06 single point, 4 runs (160 atoms): 519 to 1,405 s each on 16 vCPUs (AMD EPYC, Intel Xeon)."]}